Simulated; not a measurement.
{"formula": "C15H9F9Sn", "space_group": "P-1", "property": "orbital make-up of the electronic states", "method": {"name": "r²SCAN+rVV10, with Löwdin's projections of the states", "program": "our DFT code", "known_error": "In our tests on 61 crystals, our DFT code and VASP agreed within 0.05 eV on a centre and 1 point on a share nine times in ten, but another choice of orbitals often changes a share by 10 to 60% of itself, and typically moves a centre by 0.1 eV, or by 0.3 for an early metal's d and 0.7 for a metal's p."}, "notes": ["Our DFT code projects the states on free atoms' orbitals, made orthogonal by Löwdin's method, and our own script averages over energy, so counts and shares are approximate.", "A shell's centre is the mean energy of the middle 80% of its filled states, over all its element's atoms, and its marks are the means around their 10% and 90% points. Its count includes its share of the bonds, so a formally empty shell has one too.", "Energies are from the valence-band top, and states are counted down to −12 eV, or −17 for Sn 5s. A shell may have gaps between its marks, so its centre is a mean and needn't be a level. Weight in a distant band can pull a mark far out, and the centre too.", "The shares of the highest filled and the lowest empty state are means over any states that are degenerate with them. Those within 0.3 eV can differ, since a flatter band nearby can outweigh that state.", "The rest of the states lies in shells that aren't named, such as most elements' outer s, or in no orbital, as between the atoms.", "These states are calculated without spin–orbit coupling, which would split Sn 5p.", "The remaining notes are on the crystal's structure and ground state.", "In a crystal of molecules, the gap in r²SCAN+rVV10 was typically 35 to 45% narrower than by G₀W₀ in our tests."], "caution": "Some of these results are doubtful; see the notes after them.", "values": {"filled_shells": {"Sn 5s": {"electrons_per_atom": 1.0, "centre_eV": -6.24, "lower_mark_eV": -11.9, "upper_mark_eV": -4.3}, "Sn 5p": {"electrons_per_atom": 1.8, "centre_eV": -2.37, "lower_mark_eV": -10.7, "upper_mark_eV": -0.6}, "C 2p": {"electrons_per_atom": 2.6, "centre_eV": -4.7, "lower_mark_eV": -9.7, "upper_mark_eV": -0.5}, "H 1s": {"electrons_per_atom": 0.8, "centre_eV": -5.73, "lower_mark_eV": -11.5, "upper_mark_eV": -2.8}, "F 2p": {"electrons_per_atom": 5.2, "centre_eV": -6.05, "lower_mark_eV": -9.3, "upper_mark_eV": -3.3}}, "shares_within_0.3_eV_of_the_valence_band_top_percent": {"C 2p": 75, "F 2p": 20, "Sn 5p": 2, "H 1s": 1, "the rest": 2}, "shares_within_0.3_eV_of_the_conduction_band_bottom_percent": {"C 2p": 88, "F 2p": 5, "Sn 5p": 1, "the rest": 5}, "shares_of_the_highest_filled_state_percent": {"C 2p": 72, "F 2p": 25, "Sn 5p": 1, "the rest": 2}, "shares_of_the_lowest_empty_state_percent": {"C 2p": 88, "F 2p": 5, "Sn 5p": 1, "the rest": 5}}, "structure": {"cell": {"a": 6.756, "b": 11.099, "c": 11.065, "alpha": 64.4, "beta": 81.54, "gamma": 78.43}, "sites": [["Sn", "2i", 0.1008, 0.2753, 0.3957], ["C", "2i", 0.0907, 0.4724, 0.234], ["C", "2i", 0.0998, 0.8177, 0.0222], ["C", "2i", 0.1798, 0.7551, 0.9373], ["C", "2i", 0.178, 0.8016, 0.5226], ["C", "2i", 0.2197, 0.8138, 0.1155], ["C", "2i", 0.2347, 0.2771, 0.563], ["C", "2i", 0.2773, 0.3905, 0.5696], ["C", "2i", 0.3252, 0.1359, 0.3436], ["C", "2i", 0.3024, 0.1544, 0.6652], ["C", "2i", 0.3782, 0.6895, 0.9458], ["C", "2i", 0.3844, 0.3828, 0.6711], ["C", "2i", 0.4151, 0.1433, 0.7653], ["C", "2i", 0.42, 0.7497, 0.1258], ["C", "2i", 0.4587, 0.2584, 0.7703], ["C", "2i", 0.4966, 0.6891, 0.0382], ["H", "2i", -0.0211, 0.5473, 0.2553], ["H", "2i", 0.0555, 0.4677, 0.1432], ["H", "2i", 0.1468, 0.893, 0.4312], ["H", "2i", 0.24, 0.5017, 0.2187], ["H", "2i", 0.237, 0.8262, 0.5942], ["H", "2i", 0.2883, 0.1292, 0.2542], ["H", "2i", 0.3372, 0.0361, 0.4265], ["H", "2i", 0.289, 0.728, 0.4986], ["H", "2i", 0.4706, 0.1711, 0.324], ["F", "2i", 0.0646, 0.756, 0.8492], ["F", "2i", 0.0927, 0.1229, 0.9839], ["F", "2i", 0.137, 0.8696, 0.2], ["F", "2i", 0.2128, 0.5151, 0.4765], ["F", "2i", 0.2563, 0.0395, 0.67], ["F", "2i", 0.3113, 0.3714, 0.9581], ["F", "2i", 0.4174, 0.4967, 0.6738], ["F", "2i", 0.4522, 0.6263, 0.8665], ["F", "2i", 0.4778, 0.0215, 0.8606]], "relaxed_in": "r²SCAN+rVV10", "starting_structure": "a measured one from the Crystallography Open Database"}, "ground_state": {"method": "r²SCAN+rVV10", "program": "our DFT code", "energy_above_hull_meV_per_atom": 415, "magnetic_order": "none"}, "notes_on_the_results": {"notes": ["What a shell has below the lowest energy that is counted, as in the 2s bands of N, O and F, is left out, so its count can be short. That limit may run through a band here, so the marks and centres of Sn 5p and H 1s may depend on it.", "The remaining notes are on the crystal's structure and ground state.", "Its volume ends 6% smaller than in the measured structure from which it began. The calculation leaves out thermal and zero-point expansion."]}, "run_times": {"this_property": ["Our DFT code, r²SCAN+rVV10 single point with density of states (68 atoms, 36 k-points, 324-point k-mesh for the density of states): 6.5 min on 16 vCPUs (Intel Xeon)."]}}